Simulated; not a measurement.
{"formula": "Rb2GeBr6", "space_group": "Fm-3m", "property": "Bader charges", "method": {"name": "r²SCAN+rVV10, with Bader's analysis of the density", "program": "our DFT code", "known_error": "In our tests on over 100 crystals, our DFT code's and VASP's mean charges of an element differed by 0.01 e in the median, and by about 0.3 e at most, in perchlorates, where our DFT code's match a calculation with all the electrons."}, "notes": ["A Bader charge is not an oxidation state: in a salt it's usually smaller, and in an alloy it also counts how the atoms share the space.", "Our own script averages the atoms' charges, and gives any maximum of the density on a bond between two like atoms of a non-metal or metalloid to those atoms."], "caution": "The crystal's structure or ground state is in some doubt; see the notes after the results.", "values": {"mean_charges_e": {"Rb": 0.86, "Ge": 1.5, "Br": -0.54}, "mean_basin_volumes_Å3": {"Rb": 27.9, "Ge": 11.1, "Br": 35.5}}, "structure": {"cell": {"a": 10.384}, "sites": [["Rb", "8c", 0.25, 0.25, 0.25], ["Ge", "4a", 0, 0, 0], ["Br", "24e", 0.2398, 0, 0]], "relaxed_in": "r²SCAN+rVV10", "starting_structure": "a calculated one from the Alexandria database"}, "ground_state": {"method": "r²SCAN+rVV10", "program": "our DFT code", "energy_above_hull_meV_per_atom": 0, "magnetic_order": "none"}, "notes_on_the_results": {"notes": ["The remaining notes are on the crystal's structure and ground state.", "At its size, the gap in r²SCAN+rVV10 is typically 20 to 40% too narrow, by our tests, and can be under half the real one."]}, "run_times": {"this_property": ["Our DFT code, r²SCAN+rVV10 single point with Bader charges (9 atoms, 5×5×5 k-mesh): 15 s on 4 vCPUs (Intel Xeon)."]}}